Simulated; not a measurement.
{"formula": "SrCaFe2As2F2", "space_group": "P4mm", "property": "orbital make-up of the electronic states", "method": {"name": "r²SCAN, with Löwdin's projections of the states", "program": "our DFT code", "known_error": "In our tests on 61 crystals, our DFT code and VASP agreed within 0.05 eV on a centre and 1 point on a share nine times in ten, but another choice of orbitals often changes a share by 10 to 60% of itself, and typically moves a centre by 0.1 eV, or by 0.3 for an early metal's d and 0.7 for a metal's p."}, "notes": ["Our DFT code projects the states on free atoms' orbitals, made orthogonal by Löwdin's method, and our own script averages over energy, so counts and shares are approximate.", "A shell's centre is the mean energy of the middle 80% of its filled states, over all its element's atoms, and its marks are the means around their 10% and 90% points. Its count includes its share of the bonds, so a formally empty shell has one too.", "What a shell has below the lowest energy that is counted, as in the 2s bands of N, O and F, is left out, so its count can be short.", "Energies are from the valence-band top, and states are counted down to −12 eV, or −17 for As 4s. A shell may have gaps between its marks, so its centre is a mean and needn't be a level. Weight in a distant band can pull a mark far out, and the centre too.", "The shares of the highest filled and the lowest empty state are means over any states that are degenerate with them. Those within 0.3 eV can differ, since a flatter band nearby can outweigh that state.", "The rest of the states lies in shells that aren't named, such as most elements' outer s, or in no orbital, as between the atoms. Most metals' empty p shells aren't projected on, so their neighbours' counts and shares take in part of that weight.", "The empty d shells of Sr and Ca are projected on for the shares, and not for the counts.", "The d shells of Sr and Ca are wide enough to take in part of the neighbours' states, so their weight in the filled states can be too high.", "The remaining notes are on the crystal's structure and ground state.", "In square sheets of Fe in tetrahedra, r²SCAN gives moments that are too large, and often a gap. Real crystals with such sheets are mostly metals, with smaller moments or, as in FeSe and LiFeAs, no magnetic order.", "r²SCAN can choose the wrong magnetic order, or give one to a crystal that really has none."], "caution": "The crystal's structure or ground state is in some doubt; see the notes after the results.", "values": {"filled_shells": {"Fe 3d": {"electrons_per_atom": 6.7, "centre_eV": -3.0, "lower_mark_eV": -4.7, "upper_mark_eV": -0.8}, "As 4s": {"electrons_per_atom": 1.7, "centre_eV": -11.49, "lower_mark_eV": -12.1, "upper_mark_eV": -8.1}, "As 4p": {"electrons_per_atom": 4.4, "centre_eV": -3.34, "lower_mark_eV": -5.2, "upper_mark_eV": -1.2}, "F 2p": {"electrons_per_atom": 5.8, "centre_eV": -6.81, "lower_mark_eV": -7.4, "upper_mark_eV": -6.1}}, "shares_within_0.3_eV_of_the_valence_band_top_percent": {"Fe 3d": 60, "As 4p": 23, "Sr 4d": 4, "Ca 3d": 3, "As 4s": 2, "F 2p": 1, "the rest": 9}, "shares_within_0.3_eV_of_the_conduction_band_bottom_percent": {"Fe 3d": 69, "As 4p": 10, "Sr 4d": 6, "Ca 3d": 4, "F 2p": 1, "the rest": 10}, "shares_of_the_highest_filled_state_percent": {"Fe 3d": 48, "As 4p": 33, "Sr 4d": 4, "Ca 3d": 3, "As 4s": 2, "F 2p": 1, "the rest": 9}, "shares_of_the_lowest_empty_state_percent": {"Fe 3d": 78, "Sr 4d": 4, "Ca 3d": 3, "the rest": 15}}, "structure": {"cell": {"a": 3.978, "c": 8.791}, "sites": [["Sr", "1a", 0, 0, 0], ["Ca", "1b", 0.5, 0.5, 0.3082], ["Fe", "2c", 0.5, 0, 0.6487], ["As", "1a", 0, 0, 0.488], ["As", "1b", 0.5, 0.5, 0.811], ["F", "2c", 0.5, 0, 0.1664]], "relaxed_in": "r²SCAN", "starting_structure": "a calculated one from the Open Quantum Materials Database"}, "ground_state": {"method": "r²SCAN", "program": "our DFT code", "energy_above_hull_meV_per_atom": 4, "magnetic_order": "antiferromagnetic"}, "notes_on_the_results": {"notes": ["The remaining notes are on the crystal's structure and ground state.", "In its magnetic order, a distortion strains the crystal by up to 1.5%, which is averaged out in the structure that is given."]}, "run_times": {"this_property": ["Our DFT code, r²SCAN single point with density of states, 2 runs (16 atoms, 6×6×6 k-mesh, 11×11×11 k-mesh for the density of states, spin-polarised): 2.9 to 3.2 min each on 16 vCPUs (AMD EPYC).", "Of these, the runs added for the analysis of the shells (methods run: r²SCAN) used 52 vCPU-minutes.", "Of these, the runs added for the analysis of the band edges (methods run: r²SCAN) used 46 vCPU-minutes.", "A calculation may also rest on runs that weren't added for it."]}}